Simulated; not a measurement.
{"material": "amorphous SiO₂/largely crystalline HfO₂ with an oxide layer of 75% Lu and 25% Dy", "family": "dipole layers between amorphous silica and largely crystalline hafnia", "design": {"dopant": "Dy", "codopant": "Lu", "share": 75}, "added_cations_1e14_per_cm2": {"Dy": 1.81, "Lu": 5.44}, "method": "Learned potentials made this structure. NEP89 quenched the two films, and PET-MAD relaxed them, and then, with every mass set to 25 u, melted the middle of the stack at 5000 K, held it at 3200 K for 4.5 ps, cooled it to 1400 K in 9 ps and then to 100 K, and relaxed it. r²SCAN in our DFT code at 500 eV (PAW, Γ point, dipole correction) then relaxed it for up to 12 steps, towards 0.12 eV/Å. Atoms tagged 0 stayed where the potentials put them, and those tagged 2 moved as one body. The undoped stacks' and crystalline oxides' values were calculated beforehand in our DFT code, with the same PAW files. A threshold shift is the vacuum step of a blank, which is the same stack with a layer of HfO₂, less this stack's. The learned potential is poor for open 4f shells, so it melted Y in place of Dy, and only the DFT relaxation tells the two apart. There Dy is trivalent, with its 4f electrons held in the core, so their levels are left out of the gap.", "check_against_measurements": "This method missed its check: for six elements, differences between mean shifts were 0.32 V off, where 0.25 was allowed and predicting no change gives 0.44. That supports a large change's direction, and not its size. The other quantities are unchecked. Measured with Dy alone, in other stacks: about −0.25 V from a 1 nm cap, of which an unknown share reached the interface (Van Elshocht et al., Journal of Vacuum Science and Technology B 27, 209, 2009). No measured shift was compared for Lu.", "limits": "There is no silicon channel, gate metal or fixed charge, and the layer was put at the interface by hand. The potentials have no explicit long-range electrostatics. PET-MAD's energies favour large dipoles more than r²SCAN's do, so it probably exaggerates differences between layers. The slab's free faces can set its gap. The melt's height is fixed by an assumed volume for each oxide, which the added thickness mostly repeats.", "note": "This is one small glass. Its step scatters from glass to glass by 0.6 to 1.2 V, depending on the layer, so only the mean of many is a prediction. A state's shares are as our DFT code divides it among the atoms, and another division would give other shares.", "caution": "Some of these results are doubtful; see the notes after them.", "zero_of_the_shifts": "The blank only adds HfO₂ to HfO₂, which should shift nothing, yet its vacuum step lies 0.26 ± 0.05 V from that of the stack with no layer, for an unknown cause. So the zero of these shifts is unsure by about that much, and those from the blank were mostly more negative than the measured ones.", "threshold_shift_of_all_cells_V": {"mean": -0.384, "standard_error": 0.072, "cells": 127, "mean_from_the_stack_with_no_layer": -0.117}, "r2SCAN": {"vacuum_step_hafnia_less_silica_eV": -1.408, "slab_gap_eV": 3.855, "highest_filled_state_shares": {"O": 0.95, "Si": 0.03, "Hf": 0.0, "Lu": 0.02, "Dy": 0.01}, "lowest_empty_state_shares": {"O": 0.4, "Si": 0.0, "Hf": 0.6, "Lu": 0.0, "Dy": 0.0}, "threshold_shift_V": -0.21, "largest_force_left_eV_per_angstrom": 0.116, "dopants": {"Dy": {"effective_coordination_number": 5.14, "oxygen_bond_angstrom": 2.272, "share_of_its_oxygens_on_Si": 0.83, "share_of_its_oxygens_on_Hf": 0.08}, "Lu": {"effective_coordination_number": 4.81, "oxygen_bond_angstrom": 2.181, "share_of_its_oxygens_on_Si": 0.45, "share_of_its_oxygens_on_Hf": 0.5}}, "Si_O_Si_bridges": 41, "oxygens_on_one_Si": 14, "O_O_bonds": 0}, "structure_from_the_learned_potentials": {"cell_angstrom": [10.5, 10.5, 30.0], "elements": "O O O O O O Si Si O Si Si O Si Si O O O Si O O O O O Si O Si O O O O O O Si O O Si Si Si O Si O O O O Si O O O Si O O Si Si Si O Si O O O Si O Si O O O Si O O O Si O O O Hf O Hf O O Hf O O O O O Hf Hf O O O O O O Hf O Hf O O O O Hf O O O O O O Hf Hf Hf Hf O O Hf O O O Hf Hf O O O Hf O O O Hf Hf Hf O Hf O O O Hf Hf O O Hf O O O O O Hf O O Lu O O Lu O O Lu O O Lu O Lu Dy O O Lu Dy O", "tags": "01001011010111000000111110000110010111011001010100001110001000111111111121122112221212221211211211112221111212112222212221212222212112111211211111111111111111111111", "positions_angstrom": [[6.141, 8.973, 7.794], [6.882, 4.713, 10.757], [9.391, 1.949, 9.554], [10.166, 5.298, 6.748], [1.027, 7.74, 10.326], [6.963, 2.756, 8.907], [6.757, 2.998, 10.549], [10.375, 9.748, 15.62], [1.742, 6.793, 5.976], [4.783, 8.499, 10.714], [8.683, 5.002, 7.354], [7.973, 2.665, 11.521], [3.676, 6.474, 15.274], [3.002, 9.613, 15.337], [5.403, 3.307, 6.949], [3.148, 7.397, 8.153], [1.824, 9.548, 8.477], [3.17, 6.574, 6.748], [3.683, 3.306, 8.927], [4.172, 9.455, 9.543], [3.442, 7.706, 11.258], [6.64, 0.513, 13.41], [8.499, 10.441, 11.557], [2.354, 3.905, 9.705], [5.85, 7.288, 10.436], [0.199, 6.823, 6.498], [8.494, 9.266, 7.07], [4.538, 7.1, 6.02], [6.724, 8.22, 5.499], [2.207, 3.415, 11.275], [0.814, 3.803, 13.636], [7.877, 6.436, 7.133], [0.592, 8.653, 9.064], [0.916, 3.511, 9.022], [10.077, 9.801, 9.548], [9.0, 0.409, 10.055], [2.174, 6.724, 10.863], [8.344, 7.755, 14.25], [7.638, 0.006, 9.308], [4.674, 4.977, 13.002], [5.438, 1.836, 15.439], [3.407, 5.007, 7.0], [8.854, 4.558, 8.928], [1.558, 5.871, 12.113], [5.357, 8.448, 6.437], [4.49, 5.201, 11.406], [4.016, 9.436, 6.779], [3.907, 6.231, 13.683], [8.147, 7.855, 6.288], [7.968, 3.675, 6.669], [6.979, 1.038, 6.961], [7.304, 10.127, 7.782], [1.109, 4.293, 12.151], [5.652, 5.681, 10.368], [2.367, 5.743, 15.82], [4.506, 4.257, 7.915], [0.11, 7.644, 7.9], [5.345, 5.358, 8.829], [3.157, 2.881, 16.967], [3.329, 9.028, 8.228], [9.567, 7.525, 5.52], [6.842, 2.643, 7.297], [4.978, 5.834, 16.009], [10.311, 9.032, 17.059], [3.71, 8.118, 15.442], [7.136, 9.946, 12.289], [2.421, 5.541, 9.747], [3.928, 10.368, 14.223], [5.421, 2.364, 11.2], [9.908, 3.509, 9.686], [7.382, 8.596, 13.167], [10.194, 4.129, 11.23], [10.341, 3.643, 24.499], [3.323, 9.273, 19.157], [10.203, 7.845, 20.295], [10.339, 10.333, 22.974], [5.09, 9.215, 22.687], [6.847, 5.364, 20.836], [5.104, 6.804, 20.406], [5.089, 6.493, 22.487], [5.09, 3.963, 22.677], [6.838, 3.644, 24.497], [3.367, 5.387, 20.758], [8.589, 9.218, 22.681], [5.106, 1.581, 20.433], [6.839, 5.082, 22.967], [10.342, 6.449, 24.439], [10.337, 1.2, 24.451], [8.517, 2.727, 18.662], [1.588, 9.213, 22.682], [10.384, 5.349, 20.817], [1.724, 8.051, 18.809], [1.589, 7.741, 24.071], [3.324, 0.069, 20.881], [4.573, 1.413, 17.144], [8.59, 3.968, 22.685], [10.357, 0.133, 20.85], [0.022, 3.656, 16.981], [3.247, 2.584, 20.171], [6.773, 9.464, 18.942], [5.097, 1.242, 22.49], [8.589, 6.496, 22.485], [3.336, 8.889, 24.501], [6.877, 2.642, 20.636], [3.386, 7.903, 20.641], [5.072, 8.154, 18.639], [6.918, 4.06, 19.138], [1.589, 2.494, 24.076], [8.44, 6.837, 20.357], [5.089, 7.742, 24.074], [1.547, 5.156, 18.827], [8.588, 5.365, 18.934], [10.342, 5.08, 22.968], [3.34, 6.447, 24.443], [1.594, 6.49, 22.485], [10.338, 8.89, 24.498], [3.339, 10.327, 22.973], [10.498, 9.342, 18.961], [6.839, 6.45, 24.442], [6.84, 8.891, 24.5], [8.59, 1.248, 22.49], [1.632, 1.371, 20.455], [1.591, 3.961, 22.681], [8.665, 10.443, 18.935], [3.341, 3.641, 24.498], [3.34, 5.079, 22.968], [8.589, 7.746, 24.069], [5.091, 2.496, 24.072], [3.342, 1.199, 24.442], [8.623, 1.402, 20.319], [1.586, 1.241, 22.493], [6.804, 0.161, 20.722], [6.758, 7.981, 20.691], [6.84, 10.334, 22.975], [10.247, 4.206, 18.976], [7.247, 7.74, 15.503], [1.629, 0.128, 18.895], [8.59, 2.495, 24.076], [7.074, 4.44, 17.075], [0.046, 2.604, 20.159], [6.844, 1.201, 24.45], [7.897, 7.835, 18.498], [5.677, 9.589, 11.553], [1.606, 6.619, 20.318], [3.423, 10.233, 16.809], [4.15, 3.586, 13.702], [6.046, 3.916, 15.305], [1.434, 9.673, 15.061], [5.326, 2.761, 18.593], [6.611, 6.573, 17.205], [9.868, 0.77, 15.735], [5.318, 5.482, 18.828], [4.81, 1.609, 13.069], [6.243, 4.963, 13.419], [6.437, 10.337, 17.067], [8.859, 2.432, 16.432], [8.81, 6.351, 13.72], [1.657, 3.847, 15.632], [8.357, 4.365, 12.888], [4.862, 0.264, 18.945], [8.011, 3.301, 14.745], [3.509, 4.217, 18.78], [6.055, 9.669, 15.102], [9.497, 8.846, 14.59]]}, "structure_after_r2SCAN": {"cell_angstrom": [10.5, 10.5, 30.0], "elements": "O O O O O O Si Si O Si Si O Si Si O O O Si O O O O O Si O Si O O O O O O Si O O Si Si Si O Si O O O O Si O O O Si O O Si Si Si O Si O O O Si O Si O O O Si O O O Si O O O Hf O Hf O O Hf O O O O O Hf Hf O O O O O O Hf O Hf O O O O Hf O O O O O O Hf Hf Hf Hf O O Hf O O O Hf Hf O O O Hf O O O Hf Hf Hf O Hf O O O Hf Hf O O Hf O O O O O Hf O O Lu O O Lu O O Lu O O Lu O Lu Dy O O Lu Dy O", "tags": "01001011010111000000111110000110010111011001010100001110001000111111111121122112221212221211211211112221111212112222212221212222212112111211211111111111111111111111", "positions_angstrom": [[6.141, 8.973, 7.794], [6.909, 4.762, 10.734], [9.391, 1.949, 9.554], [10.166, 5.298, 6.748], [1.035, 7.743, 10.322], [6.963, 2.756, 8.907], [6.787, 3.049, 10.537], [10.486, 9.884, 15.525], [1.742, 6.793, 5.976], [4.8, 8.516, 10.71], [8.683, 5.002, 7.354], [8.02, 2.732, 11.485], [3.836, 6.63, 15.259], [3.118, 9.742, 15.283], [5.403, 3.307, 6.949], [3.148, 7.397, 8.153], [1.824, 9.548, 8.477], [3.17, 6.574, 6.748], [3.683, 3.306, 8.927], [4.172, 9.455, 9.543], [3.457, 7.721, 11.24], [6.658, 0.589, 13.363], [8.52, 10.492, 11.546], [2.353, 3.908, 9.696], [5.868, 7.312, 10.414], [0.199, 6.823, 6.498], [8.494, 9.266, 7.07], [4.538, 7.1, 6.02], [6.724, 8.22, 5.499], [2.221, 3.426, 11.267], [0.858, 3.849, 13.623], [7.877, 6.436, 7.133], [0.592, 8.653, 9.064], [0.916, 3.506, 9.017], [10.077, 9.801, 9.548], [9.01, 0.416, 10.041], [2.193, 6.738, 10.851], [8.457, 7.882, 14.2], [7.638, 0.006, 9.308], [4.688, 5.078, 12.992], [5.536, 1.964, 15.355], [3.407, 5.007, 7.0], [8.854, 4.558, 8.928], [1.605, 5.889, 12.113], [5.357, 8.448, 6.437], [4.496, 5.241, 11.394], [4.016, 9.436, 6.779], [4.01, 6.387, 13.659], [8.147, 7.855, 6.288], [7.968, 3.675, 6.669], [6.979, 1.038, 6.961], [7.304, 10.127, 7.782], [1.139, 4.32, 12.132], [5.661, 5.706, 10.355], [2.535, 5.9, 15.825], [4.506, 4.257, 7.915], [0.11, 7.644, 7.9], [5.345, 5.358, 8.829], [3.329, 3.038, 16.899], [3.329, 9.028, 8.228], [9.567, 7.525, 5.52], [6.842, 2.643, 7.297], [5.16, 6.011, 15.965], [10.433, 9.184, 16.972], [3.866, 8.271, 15.416], [7.148, 10.01, 12.256], [2.42, 5.545, 9.736], [4.019, 10.471, 14.15], [5.449, 2.441, 11.198], [9.911, 3.511, 9.689], [7.422, 8.694, 13.174], [10.226, 4.173, 11.214], [10.508, 3.827, 24.407], [3.489, 9.425, 19.074], [10.369, 8.015, 20.204], [10.506, 10.517, 22.881], [5.256, 9.399, 22.594], [7.028, 5.53, 20.749], [5.274, 6.978, 20.317], [5.256, 6.677, 22.395], [5.257, 4.147, 22.585], [7.004, 3.828, 24.404], [3.537, 5.552, 20.666], [8.756, 9.402, 22.589], [5.272, 1.737, 20.348], [7.006, 5.266, 22.875], [10.508, 6.633, 24.347], [10.504, 1.384, 24.358], [8.692, 2.893, 18.595], [1.755, 9.397, 22.59], [10.527, 5.521, 20.716], [1.886, 8.211, 18.721], [1.755, 7.925, 23.978], [3.485, 0.235, 20.794], [4.731, 1.55, 17.086], [8.757, 4.152, 22.592], [10.528, 0.3, 20.754], [0.194, 3.783, 16.905], [3.414, 2.743, 20.07], [6.945, 9.638, 18.855], [5.264, 1.426, 22.397], [8.756, 6.679, 22.392], [3.503, 9.073, 24.409], [7.046, 2.802, 20.567], [3.547, 8.067, 20.558], [5.243, 8.314, 18.558], [7.086, 4.203, 19.073], [1.756, 2.678, 23.983], [8.609, 7.002, 20.267], [5.255, 7.926, 23.981], [1.709, 5.32, 18.75], [8.74, 5.539, 18.815], [10.508, 5.264, 22.875], [3.507, 6.63, 24.35], [1.76, 6.674, 22.392], [10.504, 9.074, 24.406], [3.506, 10.511, 22.88], [10.665, 9.507, 18.867], [7.005, 6.634, 24.35], [7.006, 9.075, 24.407], [8.757, 1.432, 22.398], [1.802, 1.533, 20.362], [1.758, 4.145, 22.588], [8.833, 10.622, 18.842], [3.507, 3.824, 24.406], [3.507, 5.263, 22.876], [8.755, 7.929, 23.977], [5.258, 2.68, 23.98], [3.509, 1.382, 24.35], [8.803, 1.566, 20.231], [1.752, 1.425, 22.4], [6.968, 0.325, 20.621], [6.924, 8.15, 20.614], [7.006, 10.517, 22.882], [10.41, 4.375, 18.879], [7.412, 7.898, 15.491], [1.791, 0.292, 18.797], [8.756, 2.679, 23.984], [7.239, 4.534, 16.999], [0.228, 2.771, 20.053], [7.01, 1.385, 24.358], [8.071, 8.008, 18.432], [5.708, 9.604, 11.532], [1.762, 6.785, 20.223], [3.568, 10.386, 16.733], [4.106, 3.73, 13.733], [6.144, 4.037, 15.271], [1.555, 9.796, 14.997], [5.503, 2.901, 18.511], [6.854, 6.682, 17.165], [9.986, 0.909, 15.616], [5.5, 5.633, 18.756], [4.853, 1.737, 13.09], [6.27, 5.018, 13.357], [6.582, 10.527, 16.989], [9.002, 2.594, 16.344], [8.885, 6.464, 13.669], [1.841, 3.996, 15.552], [8.396, 4.475, 12.813], [5.011, 0.41, 18.87], [8.095, 3.434, 14.666], [3.679, 4.389, 18.698], [6.137, 9.75, 15.061], [9.632, 8.969, 14.486]]}, "notes_on_the_results": {"known_limit": "Where our DFT code holds a lanthanide's 4f shell in the core, it uses pslibrary's PAW files with an added f projector. That projector was set by agreement with VASP, so a repeat in VASP isn't wholly independent. "}, "run_times": ["melt and quench of 2 cells with the learned potential PET-MAD, 64 runs (164 atoms): 2,667 to 5,602 s each on 4 vCPUs (AMD EPYC, Intel Xeon).", "r²SCAN relaxation in our DFT code, 127 runs (164 atoms): 112 to 2,844 s each on 16 vCPUs (AMD EPYC, Intel Xeon).", "HSE06 single point in our DFT code, 4 runs (164 atoms): 563 to 2,771 s each on 16 vCPUs (AMD EPYC, Intel Xeon)."]}